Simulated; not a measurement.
{"property": "capture of carriers at a defect's level", "host": "Hf₀.₅Zr₀.₅O₂ in hafnia's polar orthorhombic form, with Hf and Zr in alternate (001) planes", "formula": "HfZrO4", "space_group": "Pc", "defect": "N on a site of O next to Y on a site of Hf", "symbol": "N_O–Y_Hf", "level": "(-1/-2)", "lies_on": "site 2 of O's 4 kinds (2 Hf and 1 Zr at a mean 2.11 Å in the crystal)", "method": "Every value is calculated by DFT, and not measured, in our plane-wave PAW DFT code. Each is under its method's name: the screened hybrid HSE06; DD-r²SCAN, which is r²SCAN with a share of 1/ε∞ = 0.205 of unscreened exact exchange; the middle-range hybrid HISS; or plain r²SCAN, whose gap is too narrow. The cell has 144 sites, on r²SCAN's lattice, with one mean-value k-point and smooth cutoffs centred on 510 eV (HSE06 and HISS) and 540 eV (DD-r²SCAN and r²SCAN). Each charge's start came from a search of many sites, shapes and spins in r²SCAN and HSE06, on an earlier build. HSE06 relaxed those starts. To find two states that a downhill path joins, one charge's structure is then given the other charge and relaxed. Each method relaxed both states at those spins, and followed each along the line through the minima, with closed shells kept unpolarised. Lower electronic states were searched for at both minima's structures, and not at the other points. The points take a looser SCF tolerance than the default, which moved a test's energy by under 0.2 meV. Where the carrier leaves its orbital on the defect, the difference of the two curves is extended as a straight line. Levels have Kumagai and Oba's correction (Phys. Rev. B 89, 195205), and count from that method's own band edges. The ions beyond the cell are added, as a second vibration that a point charge displaces, to the relaxation energies, Huang–Rhys factors, light, barriers and cross-sections. Cross-sections follow Alkauskas, Yan and Van de Walle (Phys. Rev. B 90, 075202), on each method's anharmonic curves. All take HSE06's electron–phonon coupling with the bands within 26 meV of the edge, uncorrected for the cell's charge, and a point charge's Sommerfeld factor at HSE06's harmonic mean mass. That analysis is by our own code. There is no spin–orbit coupling, dispersion term, vibrational entropy or narrowing of the gap by vibrations.", "lab_check": {"result": "This kind missed most of the marks that were set before it was compared with measurements. Only its levels passed. The figures are HSE06's, mostly for Si, Ge and GaN, and no gate oxide or silicon nitride was checked.", "levels": "Passed in HSE06 and DD-r²SCAN, and missed in the other two. 55 of 57 were found, and missed by 0.13 eV on average (10% of the gap), and by up to 0.67. DD-r²SCAN's missed by 0.13, HISS's by 0.18 and r²SCAN's by 0.28. Differences within a host missed by 0.14 eV, which is 90% of their mean size, though those over 0.2 eV had the right sign in 93% of pairs. The only three in oxides (Ga₂O₃ and ZnO) were all about 0.4 eV too shallow (34 to 71% of their depth). HSE06's gaps of GaN and AlN are 8% too narrow, and the other hybrids' 5 to 16% too wide. Oxides' gaps may be further off.", "relaxation_energies": "Missed. 20 were too large by 0.17 eV on average (53% of the measured mean), as an offset and not a factor, and the other hybrids' were larger still. In GaN about 0.07 eV of that comes from how the measured ones are defined. Changes within a host were good to 28%, and those over 0.1 eV had the right sign in 96% of pairs. Ten phonon energies were 37% too low, largely as they leave out the ions beyond the cell.", "light": "Missed. All 16 energies were too low, by 0.45 eV on average (17%; DD-r²SCAN's missed by 12% and HISS's by 11%) and by up to 1.3 in ZnO, though changes over 0.2 eV within a host all had the right sign. Ten widths in GaN were within 11% on average, but their order was unreliable.", "cross_sections": "Missed badly. 30 of 44 got a value. The 16 that release under three times their relaxation energy were off by a median factor of 10, and by up to 10⁵. The other 14 were off by a median factor of about 6,000, and by up to 10¹⁰ or more, nearly all too low, as were all 7 at attractive centres.", "barriers": "Missed. The cross-sections' own had a value for only 11, which missed by 0.02 eV on average, or as much as their size. Of the 16 classical barriers on the curves, 8 were under 0.1 eV, and the rest were 0.12 to 2.3 eV. So a high barrier or a small cross-section here doesn't show that the real capture is slow."}, "known_error": "A random sample, of 69 levels of 25 defects, was repeated in HSE06 in a cell about twice as large, at one k-point. In gaps over 2 eV the levels moved by 0.3% of the gap on average, the relaxation energies by 1.5% of their mean and the barriers by 5% of theirs. In narrower gaps those were 1.3%, 7% and 27%, the last mostly in a few cases. Cross-sections typically moved under twofold, but at worst by over 10⁵ (in Ge). By the later, fuller set of those repeats, about one in nine distances between the minima, and one in seven Huang–Rhys factors, moved by 10% or more. Searching 26 crossings in all coordinates changed their barriers by about 20% of their mean, and lowered 5 by over 0.1 eV. In a small cell, VASP's HSE06 repeated 172 sums of the two relaxation energies to 0.3% of their mean in the wider gaps, and to 0.5% in the narrower. In one more it ended in another electronic state, and was 55% higher. A barrier that rests on an extended curve is rough. Searching 61 defects again, with three times the random moves, found a lower state at 7 of their 183 stable charges (4%).", "definitions": "Q is the mass-weighted distance along the straight line from the higher charge's minimum (x = 0) to the lower's (x = 1). A charge's relaxation energy is its energy at the other's structure above its own minimum. Its phonon energy is from the cell's curvature along Q about that minimum, and its Huang–Rhys factor counts the phonons in its relaxation. A barrier on the curves is the least classical energy at which the two states meet, with the carrier at its band's edge. Tunnelling or a crossing off the line can make a real activation energy far lower, and a repulsive centre's field adds to it. Marcus's is (released − λ)²/4λ, for the mean relaxation energy λ, where the two are within twofold. A capture is inverted if it releases more than the final charge's relaxation energy. Light's energies are vertical ones, between the level and that band's edge. They're given where they lie in the gap and both charges keep the carrier on the defect, and don't show that it glows. A width is at half height, for a Gaussian. It takes one vibration along the line for all those in the cell, and so is narrower than they would give wherever soft and stiff ones both take part. A cross-section is for direct capture by many phonons alone, into one final structure, and is the coefficient over √(3kT/m), with the density-of-states mass. It leaves out capture through excited or hydrogen-like states, other vibrations, Auger capture and light, so a real one can be far larger. The carrier is taken to be in its band, though many oxides trap holes by themselves. A host's atom between the sites, with an empty site beside it, has sometimes just swung aside by about 1 Å, with its bonds whole. A small v is a vacancy.", "notes_with_values_in_HSE06_unless_they_name_another_method": ["In this host HSE06 traps a hole with no defect, about 0.35 eV from its band's edge. So a defect binds one only by as much as its level is deeper than that.", "Some of these results are doubtful; see the notes after them."], "band_gap_eV": {"HSE06": 5.62, "DD-r²SCAN": 6.33, "HISS": 6.49, "r²SCAN": 4.47}, "level_above_valence_band_eV": {"HSE06": 2.51, "DD-r²SCAN": 2.98, "HISS": 3.23, "r²SCAN": 1.78}, "distance_between_the_minima_u½Å": {"HSE06": 2.89, "DD-r²SCAN": 2.91, "HISS": 2.96, "r²SCAN": 2.73}, "longest_move_of_an_atom_Å": {"HSE06": 0.16, "DD-r²SCAN": 0.16, "HISS": 0.16, "r²SCAN": 0.15}, "part_of_each_relaxation_energy_from_ions_beyond_the_cell_eV": 0.29, "states": [{"charge": -1, "net_spin_μB": 1, "structure_in_HSE06": "One N lies on a 3-fold site of O, with 1 Hf at 2.06 Å, 1 Zr at 2.15 Å, 1 Y at 2.31 Å and 1 O at 2.68 Å. One Y lies on a 7-fold site of Hf, with 6 O at 2.16 to 2.34 Å and 1 N at 2.31 Å. Those two atoms are 2.31 Å apart.", "relaxation_energy_eV": {"HSE06": 1.26, "DD-r²SCAN": 1.3, "HISS": 1.39, "r²SCAN": 1.12}, "phonon_energy_meV": {"HSE06": 31, "DD-r²SCAN": 32, "HISS": 32, "r²SCAN": 31}, "Huang_Rhys_factor": {"HSE06": 34.0, "DD-r²SCAN": 35.0, "HISS": 37.0, "r²SCAN": 30.0}}, {"charge": -2, "net_spin_μB": 0, "structure_in_HSE06": "One N lies on a 3-fold site of O, with 1 Hf at 1.97 Å, 1 Zr at 1.99 Å and 1 Y at 2.24 Å. One Y lies on a 7-fold site of Hf, with 6 O at 2.17 to 2.37 Å and 1 N at 2.24 Å. Those two atoms are 2.24 Å apart.", "relaxation_energy_eV": {"HSE06": 1.24, "DD-r²SCAN": 1.28, "HISS": 1.34, "r²SCAN": 1.15}, "phonon_energy_meV": {"HSE06": 32, "DD-r²SCAN": 32, "HISS": 33, "r²SCAN": 32}, "Huang_Rhys_factor": {"HSE06": 33.0, "DD-r²SCAN": 34.0, "HISS": 36.0, "r²SCAN": 30.0}}], "electron_capture": {"reaction": "N_O–Y_Hf(-1) + e⁻ → N_O–Y_Hf(-2)", "centre": "repulsive", "energy_released_eV": {"HSE06": 3.11, "DD-r²SCAN": 3.35, "HISS": 3.26, "r²SCAN": 2.68}, "Marcus's_barrier_eV": {"HSE06": 0.69, "DD-r²SCAN": 0.83, "HISS": 0.66, "r²SCAN": 0.53}, "emitted_light_eV": {"HSE06": 1.87, "DD-r²SCAN": 2.08, "HISS": 1.93, "r²SCAN": 1.54}, "its_width_at_0_K_eV": {"HSE06": 0.53, "DD-r²SCAN": 0.54, "HISS": 0.55, "r²SCAN": 0.52}, "absorbed_light_that_frees_the_carrier_eV": {"HSE06": 4.37, "DD-r²SCAN": 4.66, "HISS": 4.65, "r²SCAN": 3.81}, "direct_multiphonon_cross_section_at_300_K_cm²": {"HSE06": 1.3e-24, "DD-r²SCAN": "under 1e-24", "HISS": 1.1e-24, "r²SCAN": 1.6e-22}, "in_HSE06": {"coupling_eV_per_u½Å": 0.014, "coupling_taken_at": "N_O–Y_Hf(-2)", "Sommerfeld_factor_at_300_K": 0.015, "coefficient_at_300_K_cm³_per_s": 1.2e-17, "cross_section_cm²": {"150 K": "under 1e-24", "450 K": 4.4e-23}}}, "hole_capture": {"reaction": "N_O–Y_Hf(-2) + h⁺ → N_O–Y_Hf(-1)", "centre": "attractive", "energy_released_eV": {"HSE06": 2.51, "DD-r²SCAN": 2.98, "HISS": 3.23, "r²SCAN": 1.78}, "barrier_rests_on_an_extended_curve_in": "HSE06, DD-r²SCAN and r²SCAN", "Marcus's_barrier_eV": {"HSE06": 0.32, "DD-r²SCAN": 0.55, "HISS": 0.64, "r²SCAN": 0.09}, "emitted_light_eV": {"HSE06": 1.25, "DD-r²SCAN": 1.67, "HISS": 1.85, "r²SCAN": 0.66}, "its_width_at_0_K_eV": {"HSE06": 0.54, "DD-r²SCAN": 0.55, "HISS": 0.57, "r²SCAN": 0.51}, "absorbed_light_that_frees_the_carrier_eV": {"HSE06": 3.75, "DD-r²SCAN": 4.25, "HISS": 4.57, "r²SCAN": 2.93}, "doubts_on_the_cross_section": "An attractive centre often captures much faster through its hydrogen-like states. A value over 1.7e-14 cm² passes what s-wave scattering allows at 300 K, so it only shows that the capture is very fast.", "direct_multiphonon_cross_section_at_300_K_cm²": {"HSE06": 1.1e-16, "DD-r²SCAN": 5.5e-19, "HISS": 1.1e-19, "r²SCAN": 3.4e-14}, "its_range_among_the_hybrids_in_decades": 3.0, "in_HSE06": {"coupling_eV_per_u½Å": 0.033, "coupling_taken_at": "N_O–Y_Hf(-1)", "Sommerfeld_factor_at_300_K": 18.0, "coefficient_at_300_K_cm³_per_s": 8.3e-10, "cross_section_cm²": {"150 K": 3.9e-17, "450 K": 3.7e-16}, "its_activation_energy_near_300_K_eV": 0.07}}, "agreement_between_methods": {"the_level_lies": {"in the gap's lower half": "HSE06, DD-r²SCAN, HISS and r²SCAN"}, "the_lower_barrier_on_the_curves_is": {"the hole's": "HSE06, DD-r²SCAN, HISS and r²SCAN"}, "the_electron's_capture_is": {"inverted": "HSE06, DD-r²SCAN, HISS and r²SCAN"}, "the_hole's_capture_is": {"inverted": "HSE06, DD-r²SCAN, HISS and r²SCAN"}, "range_of_λ_among_the_hybrids_as_percent_of_its_mean": 9}, "atoms_in_HSE06": {"orbital_that_takes_the_carrier": "By Löwdin's projections at x = 0.5 and one k-point, which can make like atoms differ, it has 63% on N1 (mostly p), 6% on Hf1 (mostly d) and 5% on Zr1 (mostly d), and 1% on the half of the atoms that is furthest from the defect.", "bonds_and_near_distances_that_change_most_Å_from_-1_to_-2": ["Zr2–N1 3.216 → 3.011", "Zr1–O10 2.270 → 2.446", "Zr1–N1 2.148 → 1.987", "Hf1–O9 2.211 → 2.322", "O8–Zr1 2.136 → 2.237", "Hf1–N1 2.065 → 1.973"], "columns": "atom | place at x = 0, in Å from the defect's middle | move to x = 1, in Å | moments at x = 0 and 1, in μB | Bader charges likewise", "nearest_atoms": ["N1 | 0.94 -0.54 -0.41 | -0.10 -0.05 -0.07 | 0.72 0.00 | -1.29 -1.73", "Y1 | -0.94 0.54 0.41 | 0.03 -0.03 0.00 | 0.02 0.00 | 2.25 2.23", "Hf1 | 1.78 -2.24 0.40 | -0.05 0.11 -0.03 | 0.04 0.00 | 2.71 2.67", "Zr1 | 1.42 0.55 -2.20 | -0.04 -0.09 0.12 | 0.03 0.00 | 2.69 2.63", "O1 | -1.80 -1.26 -0.42 | -0.08 0.02 -0.01 | 0.02 0.00 | -1.38 -1.38", "O2 | -2.35 1.62 1.73 | 0.00 -0.01 -0.01 | 0.00 0.00 | -1.39 -1.39", "O3 | -0.34 -0.47 2.39 | 0.00 0.00 0.01 | 0.00 0.00 | -1.36 -1.37", "O4 | 0.24 2.01 -0.94 | 0.00 0.01 0.02 | 0.00 0.00 | -1.40 -1.40", "O5 | 0.40 1.94 1.70 | 0.01 0.01 0.01 | 0.00 0.00 | -1.39 -1.39", "O6 | -2.54 1.61 -0.91 | 0.01 -0.01 -0.01 | 0.00 0.00 | -1.39 -1.39", "O7 | 3.53 -1.19 -0.32 | 0.02 0.02 -0.02 | 0.03 0.00 | -1.37 -1.38", "Zr2 | -1.22 -2.16 -2.16 | 0.04 0.04 0.05 | 0.01 0.00 | 2.73 2.73", "O8 | 0.36 1.90 -3.47 | -0.01 -0.01 0.02 | 0.00 0.00 | -1.39 -1.40", "O9 | 3.03 -3.55 1.67 | 0.00 0.00 0.00 | 0.00 0.00 | -1.39 -1.39", "O10 | 3.03 1.56 -3.44 | 0.03 0.02 -0.01 | 0.00 0.00 | -1.39 -1.39"]}, "curves_in_HSE06": {"columns": "x | Q in u½Å | the cell's energy in eV above its own minimum, of N_O–Y_Hf(-1) | of N_O–Y_Hf(-2). Brackets mark a point that the curve leaves out, as one charge's electrons are changing their state there or before it, and a dash one that wasn't obtained.", "points": ["-1.61 | -4.65 | 2.606 | 6.011", "-1.19 | -3.43 | 1.404 | 4.296", "-0.78 | -2.25 | 0.602 | 2.900", "-0.38 | -1.09 | 0.141 | 1.775", "0.00 | 0.00 | 0.000 | 0.954", "0.25 | 0.72 | 0.061 | 0.544", "0.50 | 1.44 | 0.245 | 0.245", "0.75 | 2.17 | 0.549 | 0.062", "1.00 | 2.89 | 0.971 | 0.000", "1.38 | 3.97 | 1.809 | 0.147", "1.75 | 5.07 | (2.824) | 0.610", "2.13 | 6.16 | – | 1.411", "2.52 | 7.28 | – | 2.613"]}, "host_crystal": {"primitive_cell_Å": ["0.0000 5.0511 0.0000", "-0.0077 0.0000 5.0781", "5.2654 0.0000 -0.0080"], "supercell_matrix": [[-2, 1, -1], [1, -2, -1], [-1, -2, 1]], "nearest_image_Å": 12.5, "means_over_directions_in_r²SCAN": {"optical_permittivity": 4.88, "static_permittivity": 23.6, "mean_longitudinal_optical_phonon_meV": 83}, "masses_of_one_band_and_valley_in_HSE06": {"electron": {"density_of_states": 1.8, "harmonic_mean": 1.8}, "hole": {"density_of_states": 2.5, "harmonic_mean": 1.7}}}, "notes_on_the_results": {"notes_with_values_in_HSE06_unless_they_name_another_method": ["N_O–Y_Hf(-1) is never the lowest charge (a negative U), by at least 0.11 eV: 0 and -2 are equal at 2.16 eV from the valence band's edge, though their lowest states and its own aren't all on one kind of site.", "This N_O–Y_Hf(-2) lies 0.46 eV above the lowest that was found at that charge, which lies on site 3 of O's 4 kinds (2 Hf and 2 Zr at a mean 2.19 Å in the crystal). The level between the two charges' lowest states, which needs a change of site, is at 2.05 eV from the valence band's edge.", "In the search for starts this pair at -1 and -2 lay above its separated parts at every Fermi level, so there it isn't bound, and would last only while they can't move."]}, "run_times": ["HSE06 relaxation and search for lower electronic states in our DFT code, 4 runs (144 atoms): 29 to 48 s each on one H100.", "HSE06 in our DFT code: both charges' relaxations, the points of both curves, and the searches for lower electronic states (144 atoms): 255 s on one H100.", "HSE06 relaxation of the perfect supercell, and band edges in the primitive cell, in our DFT code (144 atoms): 24 s on one H200.", "HSE06 electron–phonon couplings with the band edges in our DFT code (144 atoms): 152 s on one H100.", "DD-r²SCAN in our DFT code: both charges' relaxations, the points of both curves, and the searches for lower electronic states (144 atoms): 278 s on one H100.", "DD-r²SCAN relaxation of the perfect supercell, and band edges in the primitive cell, in our DFT code (144 atoms): 24 s on one H200.", "HISS in our DFT code: both charges' relaxations, the points of both curves, and the searches for lower electronic states (144 atoms): 309 s on one H100.", "HISS relaxation of the perfect supercell, and band edges in the primitive cell, in our DFT code (144 atoms): 34 s on one H200.", "r²SCAN in our DFT code: both charges' relaxations, the points of both curves, and the searches for lower electronic states (144 atoms): 1,122 s on 32 vCPUs (AMD EPYC 9755).", "r²SCAN relaxation of the perfect supercell, and band edges in the primitive cell, in our DFT code (144 atoms): 17 s on 32 vCPUs (AMD EPYC)."]}